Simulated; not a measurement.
{"formula": "IrPSe", "space_group": "Pca2_1", "property": "phonon spectrum", "method": {"name": "harmonic phonons by finite displacements in r²SCAN", "program": "The DFT code for the forces and phonopy 4.13 for the interpolation, with our own scripts for the force constants and sums", "known_error": "In our tests of r²SCAN on insulators without moments, the highest optical frequency at Γ, without any longitudinal shift, was typically 1.3% from the measured one (91 crystals) and the entropy at 298 K 1.2% (62), with nine in ten within about 6 and 4%, but one soft polar mode was 30% too low."}, "notes": ["The force constants are from frozen waves at 8 distinct wavevectors, on a superlattice that is at least 11 Å across.", "The LO–TO splitting is from Born charges and ε∞ found by perturbation theory with r²SCAN.", "The optical frequencies at Γ are without the shift of the longitudinal modes.", "The sums over the modes are given whether or not the crystal survives to each temperature, and leave out anharmonicity and thermal expansion.", "An instability between the calculated wavevectors could be missed, as could a weak one to a uniform strain.", "The Debye temperature is that of a Debye spectrum with the same mean frequency, and can lie far from the usual one, which rests on the sound waves.", "The dispersion's lines are in the reciprocal axes of the conventional cell, and run from Γ up to the wave that doubles the primitive cell. A point with * is interpolated, which is least sure for the lowest branches, and can make a real mode imaginary. At ζ = 0 the longitudinal modes have their shift for that direction.", "Wavevectors q are in the reciprocal axes of the conventional cell.", "The values leave out spin–orbit coupling.", "The remaining notes are on the crystal's structure and ground state.", "The gap in r²SCAN is typically 20 to 30% too narrow, by our tests."], "values": {"has_imaginary_modes": false, "highest_frequency_cm-1": 461, "optical_frequencies_at_gamma_cm-1": [131, 133, 133, 134, 144, 146, 175, 175, 176, 218, 220, 224, 224, 224, 230, 232, 233, 234, 242, 243, 246, 365, 374, 376, 380, 384, 388, 390, 391, 401, 439, 439, 440], "highest_longitudinal_frequency_at_gamma_cm-1": 461, "frequencies_at_zone_boundary_cm-1": {"q = (0, 1/2, 0)": [80, 83, 92, 96, 131, 150, 151, 153, 158, 159, 162, 168, 203, 209, 211, 215, 227, 228, 232, 232, 236, 238, 238, 239, 373, 374, 381, 384, 387, 391, 393, 395, 407, 434, 434, 457], "q = (1/2, 0, 0)": [87, 87, 90, 90, 143, 143, 156, 156, 159, 159, 164, 164, 204, 204, 207, 207, 228, 228, 234, 234, 238, 238, 242, 242, 374, 374, 377, 377, 382, 382, 406, 406, 420, 420, 445, 445], "q = (0, 0, 1/2)": [87, 87, 89, 89, 148, 148, 153, 153, 157, 157, 164, 164, 204, 204, 208, 208, 226, 226, 228, 228, 242, 242, 246, 246, 366, 366, 374, 374, 387, 387, 403, 403, 428, 428, 442, 442], "q = (1/2, 1/2, 0)": [116, 116, 125, 125, 131, 131, 139, 139, 165, 165, 170, 170, 195, 195, 197, 197, 222, 222, 236, 236, 236, 236, 239, 239, 375, 375, 384, 384, 385, 385, 412, 412, 418, 418, 443, 443], "q = (0, 1/2, 1/2)": [119, 119, 120, 120, 136, 136, 139, 139, 164, 164, 170, 170, 194, 194, 196, 196, 224, 224, 229, 229, 240, 240, 242, 242, 372, 372, 382, 382, 387, 387, 408, 408, 424, 424, 442, 442], "q = (1/2, 0, 1/2)": [122, 122, 122, 122, 137, 137, 137, 137, 167, 167, 167, 167, 195, 195, 195, 195, 223, 223, 223, 223, 246, 246, 246, 246, 375, 375, 375, 375, 391, 391, 391, 391, 440, 440, 440, 440], "q = (1/2, 1/2, 1/2)": [134, 134, 134, 134, 137, 137, 137, 137, 172, 172, 172, 172, 185, 185, 185, 185, 222, 222, 222, 222, 245, 245, 245, 245, 380, 380, 380, 380, 396, 396, 396, 396, 440, 440, 440, 440]}, "dispersion_cm-1": {"(ζ, 0, 0)": {"ζ = 0": [0, 0, 0, 131, 133, 133, 134, 144, 146, 175, 175, 177, 218, 220, 223, 224, 225, 230, 232, 234, 235, 243, 243, 247, 365, 374, 376, 384, 388, 390, 391, 401, 411, 439, 439, 440], "ζ = 1/4*": [46, 46, 85, 122, 124, 141, 143, 146, 149, 171, 172, 173, 211, 212, 215, 215, 229, 229, 231, 235, 236, 238, 243, 246, 368, 376, 376, 380, 382, 391, 397, 402, 415, 429, 440, 447], "ζ = 1/2": [87, 87, 90, 90, 143, 143, 156, 156, 159, 159, 164, 164, 204, 204, 207, 207, 228, 228, 234, 234, 238, 238, 242, 242, 374, 374, 377, 377, 382, 382, 406, 406, 420, 420, 445, 445]}, "(0, ζ, 0)": {"ζ = 0": [0, 0, 0, 131, 133, 133, 135, 144, 146, 175, 175, 176, 218, 220, 224, 224, 224, 230, 232, 233, 235, 243, 246, 248, 365, 375, 376, 380, 384, 388, 390, 391, 404, 439, 439, 461], "ζ = 1/4*": [45, 45, 81, 123, 124, 139, 142, 147, 149, 168, 173, 174, 211, 215, 218, 220, 224, 229, 232, 233, 235, 240, 242, 244, 371, 374, 377, 383, 386, 391, 391, 392, 406, 436, 437, 459], "ζ = 1/2": [80, 83, 92, 96, 131, 150, 151, 153, 158, 159, 162, 168, 203, 209, 211, 215, 227, 228, 232, 232, 236, 238, 238, 239, 373, 374, 381, 384, 387, 391, 393, 395, 407, 434, 434, 457]}, "(0, 0, ζ)": {"ζ = 0": [0, 0, 0, 131, 133, 133, 134, 144, 146, 175, 175, 176, 218, 221, 223, 224, 225, 230, 233, 234, 235, 243, 243, 246, 368, 374, 380, 384, 388, 389, 391, 401, 406, 439, 439, 440], "ζ = 1/4*": [46, 46, 86, 122, 123, 140, 144, 147, 150, 169, 172, 172, 213, 214, 216, 216, 223, 226, 230, 233, 238, 244, 245, 247, 367, 370, 377, 379, 387, 391, 392, 406, 415, 436, 440, 442], "ζ = 1/2": [87, 87, 89, 89, 148, 148, 153, 153, 157, 157, 164, 164, 204, 204, 208, 208, 226, 226, 228, 228, 242, 242, 246, 246, 366, 366, 374, 374, 387, 387, 403, 403, 428, 428, 442, 442]}}, "density_of_states": {"bin_width_cm-1": 25, "percent_of_modes": [0, 0, 1, 3, 5, 13, 11, 5, 10, 18, 0, 0, 0, 0, 4, 15, 5, 8, 0]}, "mean_frequency_cm-1": 254, "mean_frequency_by_element_cm-1": {"Ir": 162, "P": 383, "Se": 217}, "debye_temperature_of_the_mean_frequency_K": 487, "widest_gap_cm-1": 117, "branch_groups": [{"branches": 24, "range_cm-1": [0, 248], "kinetic_energy_percent": {"Ir": 48, "Se": 48}}, {"branches": 12, "range_cm-1": [365, 461], "kinetic_energy_percent": {"P": 92}}], "zero_point_energy_meV_per_atom": 47.2, "vibrational_free_energy_meV_per_atom": {"50 K": 47, "100 K": 45, "200 K": 34, "298 K": 13, "600 K": -91, "1000 K": -287}, "vibrational_entropy_J_per_K_mol_atoms": {"50 K": 1.2, "100 K": 5.9, "200 K": 16.2, "298 K": 24.3, "600 K": 40.5, "1000 K": 52.9}, "isochoric_heat_capacity_J_per_K_mol_atoms": {"50 K": 3.4, "100 K": 10.7, "200 K": 18.7, "298 K": 21.7, "600 K": 24.1, "1000 K": 24.6}, "isochoric_specific_heat_at_298_K_J_per_g_K": 0.215, "mean_on_site_force_constant_N_per_m": {"Ir": 339, "P": 277, "Se": 234}, "rms_displacement_along_one_axis_at_298_K_Å": {"Ir": 0.047, "P": 0.055, "Se": 0.054}, "rms_displacement_along_one_axis_at_0_K_Å": {"Ir": 0.025, "P": 0.04, "Se": 0.033}, "rms_displacement_by_axis_at_298_K_Å": {"Ir": {"a": 0.047, "b": 0.048, "c": 0.047}, "P": {"a": 0.055, "b": 0.055, "c": 0.055}, "Se": {"a": 0.054, "b": 0.054, "c": 0.054}}}, "structure": {"cell": {"a": 5.826, "b": 5.873, "c": 5.805}, "sites": [["Ir", "4a", 0.0155, 0.2309, 0], ["P", "4a", 0.1163, 0.1258, 0.3775], ["Se", "4a", 0.1135, 0.6405, 0.1059]], "relaxed_in": "r²SCAN", "starting_structure": "a calculated one from the Open Quantum Materials Database"}, "ground_state": {"method": "r²SCAN", "program": "dft", "energy_above_hull_meV_per_atom": 0, "magnetic_order": "none"}, "notes_on_the_results": {"notes": ["The zone's boundary is listed only where a wave doubles the cell. The softest mode there has 71% of its kinetic energy on Ir, 17% on Se and 12% on P, and moves the atoms mostly along c."]}, "run_times": {"this_property": ["r²SCAN single point, 19 runs (12 atoms, 128 k-points): 25 to 42 s each on 4 vCPUs (AMD EPYC), summing to 11 min.", "r²SCAN single point, 63 runs (24 atoms): from 15 s to 31 s (both of those: 64 k-points) on 16 vCPUs (AMD EPYC), summing to 25 min.", "r²SCAN DFPT permittivity and Born charges with their ground state (12 atoms, 96 k-points, further k-points of its own for the field's response): 32 s on 16 vCPUs (AMD EPYC).", "phonopy, phonon spectrum and thermal properties from given force constants (12 atoms): 2 s on 4 vCPUs (AMD EPYC).", "phonopy, phonon density of states from given force constants (12 atoms): 2 s on 4 vCPUs (AMD EPYC).", "phonopy, phonon dispersion from given force constants (12 atoms): 1 s on 4 vCPUs (AMD EPYC).", "Together these used 7.5 vCPU-hours."]}}